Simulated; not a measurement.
{"formula": "Sb2Te2Se", "space_group": "R-3m", "property": "relaxed structure and ground state", "method": {"name": "LDA", "program": "dft", "in_general": "The crystal is relaxed with density functional theory in a plane-wave PAW code, using LDA, the local density approximation, with spin. DFT starts from a learned potential's guess (PET-MAD or PET-OMat) where that lies near the starting structure, and from the starting structure too where the guess goes far. A few collinear magnetic orders are tried wherever a moment survives, and the relaxation keeps the starting symmetry unless such an order lowers it. All this is at 0 K, for perfectly ordered crystals, without zero-point energy, spin–orbit coupling, a Hubbard U or long-range dispersion forces.", "caveats": ["Its PAW files were made for PBE, and in tests two programs' LDA formation energies typically differed by 0.01 eV per atom, and by 0.02 in oxides."]}, "values": {"volume_Å3_per_atom": 29.0, "density_g_per_cm3": 6.62, "formation_energy_eV_per_atom": -0.178, "band_gap_eV": 0.0, "magnetic_order": "none"}, "structure": {"cell": {"a": 4.156, "c": 29.072}, "sites": [["Sb", "6c", 0, 0, 0.3936], ["Te", "6c", 0, 0, 0.2136], ["Se", "3a", 0, 0, 0]], "relaxed_in": "LDA", "starting_structure": "a measured one from the Crystallography Open Database", "before_relaxation": {"space_group": "R-3m", "cell": {"a": 4.188, "c": 29.937}, "sites": [["Sb", "6c", 0, 0, 0.3942], ["Te", "6c", 0, 0, 0.2146], ["Se", "3a", 0, 0, 0]]}}, "measured": ["Measured at 302 K: a = 4.188 Å and c = 29.937 Å (Anderson and Krause, Acta Crystallographica B, 1974; COD 9007591). The relaxed volume is 4.4% smaller. In the measured cell, the relaxed fractional coordinates put every atom within 0.03 Å of its measured place."], "notes_on_the_results": {"notes": ["Relaxed Sb₂Te₂Se: space group R-3m, 5 atoms in the primitive cell, 29.00 Å³ per atom, 6.62 g/cm³", "Neighbours: Sb has 3 Te at 2.96 Å and 3 Se at 2.97 Å [SbTe₃Se₃ octahedron]. Te has 3 Sb at 2.96 Å. Se has 6 Sb at 2.97 Å.", "The strongest bonds, judged by their lengths, form layers, and the shortest contact between those is Te–Te at 3.63 Å.", "DFT ends in this structure both from the starting structure and from a learned potential's guess.", "Formation energy: −0.178 eV per atom, from rhombohedral Sb (space group R-3m), trigonal Te (space group P3_121) and trigonal Se (space group P3_121).", "Magnetism: no moments survive from a start with parallel spins.", "Band gap (LDA): none, or under 0.05 eV, as the valence and conduction bands touch or nearly do. They are at most 0.01 eV apart, and the search goes no further. The density of states at the Fermi level, averaged over about 0.1 eV, is under 0.02 per eV per atom."]}, "run_times": {"this_calculation": ["LDA single point, 4 runs (5 atoms, 100 k-points): from 3 s (light settings) to 8 s (spin-polarised) on 4 vCPUs (AMD EPYC), summing to 23 s.", "LDA relaxation, 4 runs (5 atoms): from 4 s (100 k-points, 4 steps) to 12 s (338 k-points, 8 steps) on 4 vCPUs (AMD EPYC), summing to 32 s.", "LDA single point with band energies, 4 runs (5 atoms, 200 k-points): from 5 s (bands at 9 k-points) to 8 s (bands at 104 k-points) on 4 vCPUs (AMD EPYC), summing to 26 s.", "LDA single point with band energies (5 atoms, 200 k-points, bands at 596 k-points): 7 s on 16 vCPUs (AMD EPYC).", "Together these used 7.3 vCPU-minutes."]}}